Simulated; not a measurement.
{"title": "On amorphous SiO₂ with 1.4 free OH per nm², CF₄ hands one F to one Si atom, while the rest of it bonds to an O atom", "sort": "barrier of a ligand's transfer to an oxide", "process": "A model of a step in thermal atomic layer etching. Materials and reagents are varied systematically, so this pair needn't be a known or workable etch.", "equation": "O* + CF₄ → O–CF₃* + F*", "notation": "A star marks what is bound to the surface. Each gas is the one written molecule, though some would condense or form dimers, as those of Al and Ga do strongly.", "surface": "amorphous SiO₂ with 1.4 free OH per nm². The reacting atom is one of the top Si atoms, chosen for its low coordination. It starts with 4 O as neighbours. Only paths that hand the ligand to that atom were searched.", "series": [{"series": "On oxides, CF₄ hands one F to a metal atom, while the rest of it bonds to an O atom", "what_changes": "the surface", "here": "amorphous SiO₂ with 1.4 free OH per nm²"}, {"series": "On amorphous SiO₂ with 1.4 free OH per nm², a reagent hands one F to one Si atom, while the rest of it bonds to an O atom", "what_changes": "the reagent", "here": "CF₄"}, {"series": "On amorphous SiO₂ with 1.4 free OH per nm², MF₄ hands one F to one Si atom, while the rest of it bonds to an O atom", "what_changes": "the central atom M", "here": "C"}], "method": {"slab": "The slab was cut from a glass that the learned potential PET-MAD-S 1.6 quenched from the melt, and that r²SCAN+rVV10 relaxed to zero stress. Its lower part is held, and the cut bonds there are capped with H or OH. That potential chose which silanols to condense, and annealed the top, and r²SCAN+rVV10 then chose among several forms. For this record DFT relaxed all but the 34 held atoms of the slab's 95 (Si₂₉H₈O₅₈), in a periodic cell of 12.05 by 12.04 Å at 91° (1.45 nm²) that is 27.5 Å high.", "dft": "Plane-wave PAW DFT, with a cutoff of 570 eV (around which the plane waves fade out), the Γ point alone, Gaussian smearing of 0.02 eV and a dipole correction. Each gas is one molecule in a box, at the same cutoff. Structures were converged on r²SCAN+rVV10's own forces, to 0.03 eV/Å unless a doubt says otherwise, by our optimiser, in which a learned potential only chooses the next point. Each energy is then a single point with a search for lower electronic states, magnetic ones included. The values in HSE06-D3(BJ), rev-vdW-DF2, RPBE and ωB97M-V are such single points on r²SCAN+rVV10's structures, and not those methods' own minima or saddles. RPBE has no dispersion term, so can put a state that dispersion binds, as it does a large adsorbed molecule, far too high.", "search": "Paths were searched with the potential PET-MAD (PET-MAD-S 1.6, learned from r²SCAN without spin), with D3(BJ) added. From 16 choices of reacting atoms it relaxed 224 poses with the bonds half made, tried to climb from 32 of them to saddles, and drove the bonds from 20 other starts, and found 21 paths, repeats included. The choices were of these sorts: C goes to a terminal O of the same Si atom; C goes to a bridging O of the same Si atom. 5 of the lowest paths were then tried in DFT. The record gives one that runs downhill from the gas if there is one, and otherwise the lowest, preferring those without side reactions. Each saddle has a negative curvature in DFT, and was followed down on both sides. A lower path, or another reaction altogether, may exist. Any barrier between the gas and the path's start wasn't searched for in DFT.", "zero_point_terms": "They are harmonic, from the vibrations of 11 atoms at and around the reacting bonds, with all the others held.", "warnings": "The optimiser's points go through the program's interface for dynamics, which can warn of a trajectory's energy whenever the search jumps to an unrelated structure. A real change of electronic state at a given structure shows against its single point, and is then listed as a doubt."}, "known_errors": ["This sort of step hasn't been checked against measurements on surfaces.", "A search with twice the effort and another seed led DFT to a highest saddle or a product over 0.1 eV lower in 8 of 28 repeated cases (by up to 1.19 eV), and to another sort of outcome in 3. On bare oxides alone, it found a lower one in 4 of 7. A finer k-mesh changed 14 cases' energies by 0.003 eV on average (0.4% of their mean size), and by at most 0.01.", "Molecules and crystals passed our check of the changes between like cases, against measured or tabulated enthalpies, which include the vibrations that these energies lack. r²SCAN+rVV10's mean errors, with their shares of the enthalpies' mean size, were 0.17 eV (5%) for 19 sublimations of halides, 0.10 eV (9%) for 13 gaseous dimers and adducts, 0.31 eV (33%) for 9 gas reactions that each exchange two to four F for Cl (half of it from InF₃ alone) and 0.33 eV (35%) for 4 reactions that form gaseous acetylacetonates. In the first two groups its values mostly lie above the enthalpies. On r²SCAN+rVV10's structures the four shares were 4, 8, 50 and 52% in HSE06-D3(BJ); 11, 10, 39 and 46% in rev-vdW-DF2; 43, 42, 41 and 53% in RPBE; 4, 5, 35 and 24% in ωB97M-V.", "Energies are electronic ones, extrapolated to no smearing, with no zero-point, thermal or entropy terms and no spin–orbit coupling. They hold for this slab and coverage, and the slab's size wasn't varied for this case.", "Products in which the halogen has also taken the site of one of the surface's O weren't sought, so the series leave out the few that turned up. "], "doubts": ["This is one patch of 1.5 nm² of one glass, whose sites differ from each other and from other patches'. It has strained small rings, and hollows about 5 Å deep. Its two silanols are a vicinal pair, with no hydrogen bond. One top Si is strongly flattened, and may be unusually reactive.", "The reacting Si is in a strained three-membered ring, so it's probably more reactive than most of a silica surface.", "Some of these results are doubtful; see the notes after them."], "reacting_bonds": {"site_and_mechanism": "C goes to a terminal O of the same Si atom", "bonds_to_form": ["F98–Si79", "C96–O94"], "bonds_to_break": ["C96–F98"], "bonds_free_to_break_or_stay": ["O94–Si79"]}, "outcome": "One saddle was found on the path.", "values": [{"quantity": "barrier", "definition": "The energy of the saddle less that of the adsorbed complex. The path itself starts 0.16 eV above the latter, and no barrier between those two was calculated.", "eV": {"r²SCAN+rVV10": 3.1, "HSE06-D3(BJ)": 3.39, "rev-vdW-DF2": 2.93, "RPBE": 3.02, "ωB97M-V": 3.37}, "agreement": "The slab's 4 methods with dispersion span 0.46 eV, or 15% of r²SCAN+rVV10's value.", "zero_point_term_to_add_eV": {"r²SCAN+rVV10": -0.01}}, {"quantity": "saddle's energy from the gas", "definition": "The energy of the saddle less that of the reactants apart. It's negative where the saddle lies below the gas's level.", "eV": {"r²SCAN+rVV10": 2.77, "HSE06-D3(BJ)": 3.19, "rev-vdW-DF2": 2.72, "RPBE": 3.3, "ωB97M-V": 3.06}, "agreement": "The slab's 4 methods with dispersion agree on the sign, and span 0.47 eV, or 17% of r²SCAN+rVV10's value. RPBE, without dispersion, has the same sign as r²SCAN+rVV10.", "zero_point_term_to_add_eV": {"r²SCAN+rVV10": 0.02}}, {"quantity": "reverse barrier", "definition": "The energy of the saddle less that of the path's end.", "eV": {"r²SCAN+rVV10": 3.82, "HSE06-D3(BJ)": 4.12, "rev-vdW-DF2": 3.67, "RPBE": 3.56, "ωB97M-V": 4.08}, "agreement": "The slab's 4 methods with dispersion span 0.45 eV, or 12% of r²SCAN+rVV10's value.", "zero_point_term_to_add_eV": {"r²SCAN+rVV10": -0.03}}, {"quantity": "largest rise", "definition": "Each method's own largest rise from one state to a later one, between the reactants and the products, among the states that it calculated. In r²SCAN+rVV10 it's from the adsorbed complex to the saddle.", "eV": {"r²SCAN+rVV10": 3.1, "HSE06-D3(BJ)": 3.39, "rev-vdW-DF2": 2.93, "RPBE": 3.3, "ωB97M-V": 3.37}, "agreement": "The slab's 4 methods with dispersion span 0.46 eV, or 15% of r²SCAN+rVV10's value.", "zero_point_term_to_add_eV": {"r²SCAN+rVV10": -0.01}}, {"quantity": "adsorption energy", "definition": "The energy of the adsorbed complex less that of the reactants apart. It's negative where the gas binds, before it reacts. Only places near the reacting sites were searched.", "eV": {"r²SCAN+rVV10": -0.33, "HSE06-D3(BJ)": -0.21, "rev-vdW-DF2": -0.21, "RPBE": 0.28, "ωB97M-V": -0.31}, "agreement": "The slab's 4 methods with dispersion agree on the sign, and span 0.12 eV, or 36% of r²SCAN+rVV10's value. RPBE, without dispersion, has the opposite sign to r²SCAN+rVV10.", "zero_point_term_to_add_eV": {"r²SCAN+rVV10": 0.03}}, {"quantity": "reaction energy", "definition": "The energy of the path's end less that of the reactants apart. It's negative where the step releases energy. The product is the minimum in which this path ends, and may not be the lowest.", "eV": {"r²SCAN+rVV10": -1.05, "HSE06-D3(BJ)": -0.93, "rev-vdW-DF2": -0.95, "RPBE": -0.26, "ωB97M-V": -1.02}, "agreement": "The slab's 4 methods with dispersion agree on the sign, and span 0.12 eV, or 11% of r²SCAN+rVV10's value. RPBE, without dispersion, has the same sign as r²SCAN+rVV10.", "zero_point_term_to_add_eV": {"r²SCAN+rVV10": 0.04}}, {"quantity": "reaction energy to the lowest product found", "definition": "The same equation's energy, to the lowest product of a separate search over sites and conformers, which a learned potential proposed and DFT relaxed. No path to that product was calculated. This case's series take this value. Its route or site: C goes to a bridging O of the same Si atom. In it Si79 is bonded to F100, O70, O94 and O68; O80 is bonded to C96 and Si75; C96 is bonded to F98, F97, O80 and F99; F100 is bonded to Si79.", "eV": {"r²SCAN+rVV10": -2.08, "HSE06-D3(BJ)": -1.97, "rev-vdW-DF2": -1.76, "RPBE": -1.15, "ωB97M-V": -2.0}, "agreement": "The slab's 4 methods with dispersion agree on the sign, and span 0.32 eV, or 15% of r²SCAN+rVV10's value. RPBE, without dispersion, has the same sign as r²SCAN+rVV10."}], "rate_constants": {"about": "log₁₀ of rates in s⁻¹ over one saddle at one site, by harmonic transition-state theory. Each takes its method's energies, and r²SCAN+rVV10's quantum vibrations of the atoms that the zero-point terms cover, with those under 50 cm⁻¹ raised to that. The spread is that of the methods with dispersion. It isn't the whole error, since tunnelling, other paths, anharmonic motion and the other atoms' entropy are left out. None is given where a barrier is too low for the theory, or from a molecule that the method binds by under 3kT. They haven't been checked against measurements, and aren't rates of growth or etching.", "tables": [{"of": "From the gas over the saddle. It's for a free site and an ideal gas at 1 Torr, and holds while adsorbed molecules mostly desorb again. None is given where they would mostly fill the site.", "rates": [{"celsius": 150, "log10_per_second": {"r²SCAN+rVV10": -32.1, "HSE06-D3(BJ)": -37.0, "rev-vdW-DF2": -31.5, "RPBE": -38.4, "ωB97M-V": -35.5}, "spread_in_decades": 5.5}, {"celsius": 250, "log10_per_second": {"r²SCAN+rVV10": -25.6, "HSE06-D3(BJ)": -29.6, "rev-vdW-DF2": -25.1, "RPBE": -30.7, "ωB97M-V": -28.4}, "spread_in_decades": 4.5}, {"celsius": 350, "log10_per_second": {"r²SCAN+rVV10": -21.2, "HSE06-D3(BJ)": -24.6, "rev-vdW-DF2": -20.8, "RPBE": -25.5, "ωB97M-V": -23.5}, "spread_in_decades": 3.8}]}, {"of": "From the adsorbed complex over the saddle. The molecule can desorb instead, so this doesn't rank gases by how readily they react.", "rates": [{"celsius": 150, "log10_per_second": {"r²SCAN+rVV10": -25.1, "HSE06-D3(BJ)": -28.5, "rev-vdW-DF2": -23.0, "RPBE": null, "ωB97M-V": -28.3}, "spread_in_decades": 5.5}, {"celsius": 250, "log10_per_second": {"r²SCAN+rVV10": -18.0, "HSE06-D3(BJ)": -20.8, "rev-vdW-DF2": -16.4, "RPBE": null, "ωB97M-V": -20.6}, "spread_in_decades": 4.4}, {"celsius": 350, "log10_per_second": {"r²SCAN+rVV10": -13.2, "HSE06-D3(BJ)": -15.6, "rev-vdW-DF2": -11.9, "RPBE": null, "ωB97M-V": -15.4}, "spread_in_decades": 3.7}]}, {"of": "Backwards from the path's end over the saddle.", "rates": [{"celsius": 150, "log10_per_second": {"r²SCAN+rVV10": -33.3, "HSE06-D3(BJ)": -36.8, "rev-vdW-DF2": -31.5, "RPBE": -30.2, "ωB97M-V": -36.3}, "spread_in_decades": 5.3}, {"celsius": 250, "log10_per_second": {"r²SCAN+rVV10": -24.6, "HSE06-D3(BJ)": -27.5, "rev-vdW-DF2": -23.2, "RPBE": -22.1, "ωB97M-V": -27.1}, "spread_in_decades": 4.3}, {"celsius": 350, "log10_per_second": {"r²SCAN+rVV10": -18.7, "HSE06-D3(BJ)": -21.1, "rev-vdW-DF2": -17.5, "RPBE": -16.6, "ωB97M-V": -20.8}, "spread_in_decades": 3.6}]}]}, "states": {"about": "All of these are r²SCAN+rVV10's, unless a key names another method. An atom's number is its place in the cell, and a bonded neighbour is any atom within about 1.3 times the sum of the covalent radii, which at a saddle can be a mere contact. Energies count from the surface before the step, with any arriving gas far away. An imaginary wavenumber is from DFT's curvature along a direction that the optimiser's model gave, so its size is a lower limit. Stiff vibrations are the harmonic ones above 1300 cm⁻¹, of the atoms around the reacting bonds alone. A slab's gap and edges are those of the whole thin slab at its k-points, surface states and underside included, so they aren't the material's own. Where a molecule has no bound empty level, its LUMO is a state of its box. The dipole is the whole cell's, and is positive where its positive end is on top.", "in_order": [{"state": "the surface before the step", "is": "a minimum", "lengths_Å": {"O94–Si79": 1.62}, "stiff_vibrations_per_cm": [3894], "bonded_neighbours_Å": {"Si79": "O94 1.62, O70 1.62, O68 1.65, O80 1.67", "O94": "H95 0.96, Si79 1.62"}, "bader_charges_e": {"Si79": 3.34, "O94": -1.43}, "gap_eV": {"r²SCAN+rVV10": 5.78, "HSE06-D3(BJ)": 6.88}, "band_edges_from_the_vacuum_eV": {"r²SCAN+rVV10": {"highest_filled": -7.85, "lowest_empty": -2.07}, "HSE06-D3(BJ)": {"highest_filled": -8.77, "lowest_empty": -1.89}}, "dipole_e_Å": -0.31}, {"state": "the arriving gas", "is": "a molecule of CF₄", "lengths_Å": {"C96–F98": 1.32}, "bonded_neighbours_Å": {"C96": "F100 1.32, F99 1.32, F98 1.32, F97 1.32", "F98": "C96 1.32"}, "bader_charges_e": {"C96": 2.66, "F98": -0.66}, "homo_lumo_gap_eV": {"r²SCAN+rVV10": 10.79, "HSE06-D3(BJ)": 11.87}}, {"state": "the adsorbed complex", "is": "a minimum off the path, the lowest that was found with the gas whole, which may lie at another site", "energy_eV": -0.33, "lengths_Å": {"C96–F98": 1.33, "F98–Si71": 3.19, "F97–O91": 2.86}, "stiff_vibrations_per_cm": [3872], "bonded_neighbours_Å": {"Si71": "O65 1.65, O66 1.66, O78 1.67, O90 1.68", "O91": "H92 0.96, Si72 1.62", "C96": "F100 1.32, F97 1.32, F99 1.32, F98 1.33", "F97": "C96 1.32", "F98": "C96 1.33"}, "bader_charges_e": {"Si71": 3.32, "O91": -1.43, "C96": 2.66, "F97": -0.68, "F98": -0.67, "sum over the atoms from the gas": -0.02}, "gap_eV": {"r²SCAN+rVV10": 5.84, "HSE06-D3(BJ)": 6.96}, "dipole_e_Å": -0.33}, {"state": "the path's start", "is": "a minimum", "energy_eV": -0.17, "lengths_Å": {"F98–Si79": 3.25, "C96–O94": 3.46, "C96–F98": 1.32, "O94–Si79": 1.62}}, {"state": "the saddle", "is": "a saddle", "energy_eV": 2.77, "lengths_Å": {"F98–Si79": 1.76, "C96–O94": 2.19, "C96–F98": 2.06, "O94–Si79": 1.71}, "angles_deg": {"C96–F98–Si79": 103, "O94–Si79–F98": 80, "F98–C96–O94": 63, "Si79–O94–C96": 100}, "imaginary_wavenumber_per_cm": 305, "stiff_vibrations_per_cm": [1364, 1460, 3765], "bonded_neighbours_Å": {"Si79": "O70 1.66, O80 1.69, O94 1.71, O68 1.73, F98 1.76", "O94": "H95 0.97, Si79 1.71", "C96": "F100 1.27, F99 1.28, F97 1.28", "F98": "Si79 1.76"}, "bader_charges_e": {"Si79": 3.36, "O94": -1.3, "C96": 2.53, "F98": -0.75, "sum over the atoms from the gas": -0.13}, "gap_eV": {"r²SCAN+rVV10": 2.56, "HSE06-D3(BJ)": 3.8}, "dipole_e_Å": 0.06}, {"state": "the path's end", "is": "a minimum", "energy_eV": -1.05, "lengths_Å": {"F98–Si79": 1.58, "C96–O94": 1.32, "C96–F98": 4.15, "O94–Si79": 4.47}, "stiff_vibrations_per_cm": [1307, 1499, 3257], "bonded_neighbours_Å": {"Si79": "F98 1.58, O70 1.62, O68 1.64, O80 1.65", "O94": "H95 0.99, C96 1.32", "C96": "O94 1.32, F100 1.33, F99 1.36, F97 1.37", "F98": "Si79 1.58"}, "bader_charges_e": {"Si79": 3.35, "O94": -1.21, "C96": 2.53, "F98": -0.86, "sum over the atoms from the gas": -0.35}, "gap_eV": {"r²SCAN+rVV10": 5.67, "HSE06-D3(BJ)": 6.82}, "dipole_e_Å": -0.84, "other_bonds_since_the_reactants": "O50–Si71 formed"}]}, "structures": {"about": "Positions in Å of the reacting groups and the atoms that hold them, with the vacuum along +z. The minima and saddles are r²SCAN+rVV10's. The slab is periodic in its plane, so two bonded atoms may be printed a cell apart.", "the path's start": "O68 11.75 6.10 13.36; O70 9.79 6.15 15.08; Si79 11.40 6.35 14.95; O80 12.14 7.78 15.37; O94 12.12 5.25 15.90; H95 11.69 4.40 16.01; C96 10.15 5.87 18.67; F97 9.60 4.96 17.88; F98 10.39 6.97 17.97; F99 9.31 6.16 19.66; F100 11.27 5.40 19.17", "the saddle": "O68 11.79 6.19 13.47; O70 9.84 5.99 15.00; Si79 11.46 6.32 15.16; O80 12.28 7.77 15.42; O94 12.30 4.88 15.54; H95 12.40 4.27 14.79; C96 11.19 4.26 17.32; F97 11.07 3.16 16.66; F98 11.24 6.28 16.91; F99 10.08 4.57 17.87; F100 12.23 4.36 18.05", "the path's end": "O68 11.69 6.07 13.29; O70 9.73 6.09 15.07; Si79 11.32 6.33 14.87; O80 12.03 7.75 15.31; O94 12.45 2.00 14.98; H95 11.67 1.87 14.40; C96 12.43 1.09 15.94; F97 12.83 -0.14 15.50; F98 12.03 5.21 15.73; F99 11.19 0.90 16.45; F100 13.25 1.44 16.93"}, "notes_on_the_results": {"doubts": ["DFT also followed a path whose top lies 0.73 eV lower. It was passed over for a side reaction or for its product, so there may be an easier way."]}, "run_times": ["search for a molecule's low forms with the learned potential OrbMol-v2 (5 atoms): 15 s on 8 vCPUs (AMD EPYC).", "search for the step's paths with the learned potential PET-MAD and D3(BJ) (100 atoms): 3,720 s on 16 vCPUs (AMD EPYC).", "r²SCAN+rVV10 relaxation, with the learned potential PET-MAD choosing the steps, 9 runs (95 to 100 atoms): 80 to 218 s each on 16 vCPUs (AMD EPYC, Intel Xeon).", "r²SCAN+rVV10 single point, with a search for lower electronic states, 12 runs (95 to 100 atoms): 68 to 241 s each on 16 vCPUs (AMD EPYC, AMD EPYC 9755, Intel Xeon).", "r²SCAN+rVV10 relaxation of a molecule in the DFT code, with the learned potential PET-MAD choosing the steps (5 atoms): 14 s on 8 vCPUs (AMD EPYC).", "r²SCAN+rVV10 single point of a molecule in the DFT code, with a search for lower electronic states (5 atoms): 13 s on 8 vCPUs (AMD EPYC).", "r²SCAN+rVV10 search for saddles and their ends in the DFT code, with the learned potential PET-MAD choosing the steps (100 atoms): 2,846 s on 16 vCPUs (Intel Xeon).", "search for the lowest product with the learned potential PET-MAD and D3(BJ) (100 atoms): 688 s on 16 vCPUs (AMD EPYC).", "rev-vdW-DF2 single point, with a search for lower electronic states, 2 runs (95 to 100 atoms): 85 to 103 s each on 16 vCPUs (AMD EPYC, Intel Xeon).", "RPBE single point, with a search for lower electronic states, 2 runs (95 to 100 atoms): 34 to 35 s each on 16 vCPUs (AMD EPYC).", "HSE06-D3(BJ) single point, with a search for lower electronic states (100 atoms): 14 s on one H100.", "ωB97M-V single point, with a search for lower electronic states (100 atoms): 25 s on one H100.", "rev-vdW-DF2 single point of a molecule in the DFT code, with a search for lower electronic states (5 atoms): 12 s on 8 vCPUs (AMD EPYC).", "RPBE single point of a molecule in the DFT code, with a search for lower electronic states (5 atoms): 7 s on 8 vCPUs (AMD EPYC).", "HSE06-D3(BJ) single point of a molecule in the DFT code, with a search for lower electronic states (5 atoms): 15 s on 8 vCPUs (AMD EPYC).", "ωB97M-V single point of a molecule in the DFT code, with a search for lower electronic states (5 atoms): 33 s on 8 vCPUs (AMD EPYC).", "HSE06-D3(BJ) single point, with a search for lower electronic states (95 atoms): 13 s on one H200.", "ωB97M-V single point, with a search for lower electronic states (95 atoms): 26 s on one H200.", "rev-vdW-DF2 single points on 3 structures in the DFT code, with a search for lower electronic states (100 atoms): 211 s on 16 vCPUs (AMD EPYC 9755).", "RPBE single points on 3 structures in the DFT code, with a search for lower electronic states (100 atoms): 101 s on 16 vCPUs (Intel Xeon).", "HSE06-D3(BJ) single points on 3 structures in the DFT code, with a search for lower electronic states (100 atoms): 39 s on one H100.", "ωB97M-V single points on 3 structures in the DFT code, with a search for lower electronic states (100 atoms): 76 s on one H100.", "r²SCAN+rVV10 force constants by finite differences in the DFT code, 4 runs (95 to 100 atoms): 498 to 1,128 s each on 16 vCPUs (AMD EPYC 9755, Intel Xeon).", "r²SCAN+rVV10 force constants by finite differences in the DFT code (5 atoms): 62 s on 8 vCPUs (AMD EPYC)."]}